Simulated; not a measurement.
{"formula": "SrYAuTeSe2", "space_group": "Cmcm", "property": "refractive index and optical absorption", "method": {"name": "r²SCAN+rVV10 by independent particles, moved to HSE06's gap, without excitons, local fields, phonons or spin–orbit coupling", "program": "dft", "known_error": "In our tests on 54 crystals with direct gaps over 1.2 eV, it missed the refractive index measured below the gap by 3% on average, while Abbe numbers were about a quarter too high, and absorption near the edge was often only half the measured."}, "notes": ["If p, d or f levels of Au and Te form a band edge, spin–orbit coupling mixes them, which can brighten a weak or forbidden transition, though not one that parity forbids, and can shrink the spread between polarisations.", "The onsets share the error of HSE06's gap. In our tests on 150 semiconductors to which it gave 1 to 4 eV, HSE06 missed the measured gap by 0.3 eV on average, and was up to about 1 eV too narrow in ionic ones.", "Coordinates of k are in the reciprocal axes of the conventional cell.", "The remaining notes are on the crystal's structure and ground state.", "Without spin–orbit coupling, a narrow gap in r²SCAN+rVV10 of a compound of Sb, Te, Hg or Tl can be too wide as well as too narrow."], "caution": "Some of these results are doubtful; see the notes after them.", "values": {"refractive_index_at_long_wavelengths": 2.79, "electronic_permittivity": 7.77, "refractive_index_at_589_nm": 3.15, "refractive_index_at_589_nm_by_polarisation": {"along a": 3.16, "along b": 3.07, "along c": 3.22}, "birefringence_at_long_wavelengths": 0.077, "birefringence_at_589_nm": 0.147, "abbe_number": null, "onset_of_direct_absorption_at_1_per_μm_eV": 1.82, "onset_above_band_gap_eV": 0.25, "onset_of_direct_absorption_at_10_per_μm_eV": 2.88, "direct_absorption_at_589_nm_per_μm": 2.4, "efficiency_of_an_ideal_solar_cell_0.5_μm_thick_by_direct_absorption_percent": 23.2}, "structure": {"cell": {"a": 4.162, "b": 14.205, "c": 11.111}, "sites": [["Sr", "4c", 0, 0.2188, 0.25], ["Y", "4a", 0, 0, 0], ["Au", "4c", 0, 0.5288, 0.25], ["Te", "4c", 0, 0.8999, 0.25], ["Se", "8f", 0, 0.3648, 0.559]], "relaxed_in": "r²SCAN+rVV10", "starting_structure": "a calculated one from the Open Quantum Materials Database"}, "ground_state": {"method": "r²SCAN+rVV10", "program": "dft", "energy_above_hull_meV_per_atom": 110, "magnetic_order": "none"}, "notes_on_the_results": {"notes": ["Every transition is moved up by 0.39 eV, which makes the least direct gap 1.58 eV, as in HSE06. That is also its band gap, to within 0.02 eV.", "The transition across r²SCAN+rVV10's least direct gap, at a point near k = (0, 0.83, 0), is weak: its Kane energy 2|p|²/m is 0.03 eV, as a mean over polarisations (0.09 along a, 0.00 along b and 0.00 along c). The first transition at that point whose mean Kane energy is 1 eV or more lies 1.65 eV higher.", "Some polarisation reaches 1 per μm at 1.65 eV, and at 2.44 eV all of them do, a spread of 0.79 eV. By axis, it is first reached at 1.65 eV along a, 2.44 eV along b and 1.86 eV along c.", "Up to 9 eV, the mean ε₂, smoothed by 0.1 eV, has peaks of 12 at 4.1 eV and 8.1 at 5.4 eV.", "Light of 589 nm lies above the direct gap, so the index there is the real part of a complex one, which we haven't tested and which can change fast with the wavelength. The mean index rises by 0.2136 from 656 to 486 nm, for an Abbe number of 10.1, which doesn't count, since the crystal absorbs at or near those wavelengths.", "Sunlight (AM1.5G) offers 26.5 mA/cm² above the band gap of 1.57 eV, of which a film 500 nm thick on a mirror, with no reflection at its front, absorbs 19.9. With only the radiative loss of a perfect absorber with that gap, a film's efficiency would be 23.2%.", "Spin–orbit coupling, which is left out, narrows the least direct gap by 0.07 eV, and may move the onsets by as much."]}, "run_times": {"this_property": ["HSE06 single point with band energies (12 atoms, 81 k-points, bands at 5 k-points): 38 s on 16 vCPUs (AMD EPYC).", "r²SCAN+rVV10 single point with independent-particle optics (12 atoms, 81 k-points, 167 bands, k·p interpolation between the k-points): 1.8 min on 4 vCPUs (AMD EPYC).", "r²SCAN+rVV10 single point with independent-particle optics (12 atoms, 81 k-points, 1 k-point for the optics, 39 empty bands): 39 s on 4 vCPUs (AMD EPYC).", "Together these used 20 vCPU-minutes."]}}